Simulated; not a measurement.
{"material": "amorphous SiO₂/largely crystalline HfO₂ with an oxide layer of Gd, at 10.9×10¹⁴ cations/cm²", "family": "thinner and thicker dipole layers between amorphous silica and largely crystalline hafnia", "design": {"dopant": "Gd", "codopant": null, "share": 50, "cations": 12}, "added_cations_1e14_per_cm2": {"Gd": 10.88}, "method": "Learned potentials made this structure. NEP89 quenched the two films, and PET-MAD relaxed them, and then, with every mass set to 25 u, melted the middle of the stack at 5000 K, held it at 3200 K for 4.5 ps, cooled it to 1400 K in 9 ps and then to 100 K, and relaxed it. r²SCAN in VASP at 420 eV (PAW, Γ point, dipole correction) then relaxed it for up to 12 steps, towards 0.12 eV/Å. Atoms tagged 0 stayed where the potentials put them, and those tagged 2 moved as one body. A threshold shift is the vacuum step of a blank, which is the same stack with a layer of HfO₂, less this stack's. The learned potential is poor for open 4f shells, so it melted Y in place of Gd, and only the DFT relaxation tells the two apart. There Gd is trivalent, with its 4f electrons held in the core, so their levels are left out of the gap. Our DFT code has no PAW file of Eu, Gd or Yb with 4f in the core, so VASP calculated these cells. The undoped ones are our DFT code's. The blank's layer has as many cations as this one. What HSE06 adds to the blank is taken from a blank with eight. No cell was tested for whether bonds still join the silica to the hafnia.", "check_against_measurements": "At this dose the method failed its check. With La, Al and Y, mean shifts from the blank were 0.37 V off, where predicting no shift gives 0.29, though the three came out in the measured order. From the stack with no layer, which wasn't the check's zero, they were 0.20 V off. The measured values were interpolated or scaled from other doses, and the other elements and quantities are unchecked at this one. Measured with Gd alone, in other stacks: about −0.35 V from a cap of unknown dose, though +0.11 V without the gate's silicon overlayer (Caraveo-Frescas et al., Applied Physics Letters, 2012).", "limits": "There is no silicon channel, gate metal or fixed charge, and the layer was put at the interface by hand. The potentials have no explicit long-range electrostatics. PET-MAD's energies favour large dipoles more than r²SCAN's do, so it probably exaggerates differences between layers. The slab's free faces can set its gap. The melt's height is fixed by an assumed volume for each oxide, which the added thickness mostly repeats.", "note": "This is one small glass. Its step scatters from glass to glass by 0.6 to 1.2 V, depending on the layer, so only the mean of many is a prediction. A state's shares are of its weight inside VASP's PAW spheres, and another division would give other shares.", "zero_of_the_shifts": "The blank only adds HfO₂ to HfO₂, which should shift nothing, yet its vacuum step lies 0.41 ± 0.05 V from that of the stack with no layer, for an unknown cause. So the zero of these shifts is unsure by about that much, and those from the blank were mostly more negative than the measured ones.", "threshold_shift_of_all_cells_V": {"mean": -0.701, "standard_error": 0.078, "cells": 128, "mean_from_the_stack_with_no_layer": -0.291}, "r2SCAN": {"vacuum_step_hafnia_less_silica_eV": -0.402, "slab_gap_eV": 4.009, "highest_filled_state_shares": {"O": 0.87, "Si": 0.0, "Hf": 0.01, "Gd": 0.12}, "lowest_empty_state_shares": {"O": 0.32, "Si": 0.09, "Hf": 0.1, "Gd": 0.48}, "threshold_shift_V": -1.312, "largest_force_left_eV_per_angstrom": 0.121, "dopants": {"Gd": {"effective_coordination_number": 4.9, "oxygen_bond_angstrom": 2.263, "share_of_its_oxygens_on_Si": 0.4, "share_of_its_oxygens_on_Hf": 0.52}}, "Si_O_Si_bridges": 41, "oxygens_on_one_Si": 14, "O_O_bonds": 0}, "structure_from_the_learned_potentials": {"cell_angstrom": [10.5, 10.5, 30.0], "elements": "O Si Si O O Si Si O O Si O O O O O O Si Si O O O O O Si O O O O O Si O O Si Si Si O O O O O Si O Si O O Si O Si O O O O O O Si Si Si O Si O Si O O O O O Si Si Si O O O O O O O Hf O O Hf Hf O Hf O Hf O O Hf O O O Hf O O Hf O Hf O O Hf O O O O Hf O O O Hf Hf O O O Hf O Hf O Hf O O O Hf O Hf O Hf O O O Hf O O Hf O O Hf O Hf O O O Hf O O O Gd O Gd O O O Gd O O O Gd O Gd O O Gd Gd Gd Gd Gd O O O O Gd Gd O O O", "tags": "011101101001001000001100111100000101100011010011010001100011010011011000122121121211212112122221111211222212211222212111211221121211122122112122111111111111111111111111111111", "positions_angstrom": [[3.617, 1.126, 7.163], [2.28, 1.477, 11.177], [1.888, 10.153, 15.983], [7.629, 9.785, 10.235], [2.63, 7.328, 5.337], [9.602, 8.896, 17.057], [4.874, 0.226, 11.957], [6.095, 4.151, 5.574], [6.107, 1.317, 11.929], [1.507, 3.139, 5.959], [9.418, 0.23, 5.79], [5.021, 9.958, 10.497], [2.141, 4.634, 5.72], [0.182, 6.115, 5.782], [7.357, 2.12, 9.588], [10.441, 2.784, 5.627], [6.279, 2.517, 5.764], [1.749, 6.162, 6.113], [7.219, 9.412, 6.642], [8.988, 1.961, 7.713], [6.488, 4.555, 19.2], [9.453, 7.721, 15.986], [2.459, 2.173, 5.063], [8.832, 9.543, 6.743], [7.855, 3.212, 11.879], [4.681, 9.56, 13.02], [8.131, 6.01, 10.411], [1.334, 8.276, 12.465], [9.32, 8.074, 6.347], [2.61, 7.685, 8.432], [4.846, 8.746, 6.104], [6.202, 2.205, 7.363], [6.778, 5.261, 6.564], [7.344, 6.524, 11.726], [9.443, 6.507, 6.718], [9.608, 1.146, 10.154], [0.528, 9.68, 16.753], [1.699, 2.822, 7.554], [9.465, 6.393, 8.35], [7.808, 2.2, 5.312], [1.138, 8.979, 11.02], [6.296, 7.684, 11.102], [3.26, 8.761, 5.88], [1.968, 8.334, 9.801], [5.09, 1.649, 5.047], [9.194, 1.832, 6.089], [2.753, 1.709, 9.652], [9.157, 10.087, 9.821], [9.324, 9.931, 8.242], [0.25, 5.661, 10.751], [3.969, 6.852, 8.746], [2.619, 8.9, 7.358], [6.53, 4.688, 8.064], [10.051, 9.031, 10.648], [6.706, 2.542, 11.043], [3.077, 2.262, 8.19], [6.088, 8.315, 7.01], [6.265, 6.781, 6.519], [9.531, 5.494, 9.741], [5.584, 3.481, 10.183], [3.602, 1.123, 5.532], [3.616, 1.272, 12.073], [8.343, 5.433, 6.22], [1.749, 6.509, 7.72], [2.757, 8.838, 15.514], [8.346, 6.73, 12.969], [5.746, 3.326, 8.441], [8.938, 2.362, 9.247], [6.244, 8.986, 10.086], [5.972, 8.356, 8.642], [3.092, 10.142, 5.03], [4.138, 3.494, 8.29], [5.501, 0.957, 15.517], [0.264, 8.01, 22.947], [0.313, 9.761, 24.902], [6.744, 9.818, 21.341], [1.679, 9.76, 23.427], [1.742, 7.99, 19.417], [1.291, 2.759, 21.278], [6.928, 2.753, 23.445], [0.197, 8.036, 20.782], [5.516, 1.008, 22.957], [0.031, 1.111, 20.827], [5.712, 6.465, 17.138], [9.519, 4.504, 24.537], [3.719, 6.485, 15.05], [8.371, 9.757, 24.967], [10.428, 4.429, 20.801], [9.228, 2.782, 21.155], [8.039, 4.503, 23.158], [9.094, 1.155, 19.306], [6.927, 6.254, 23.445], [3.114, 9.758, 24.961], [8.373, 6.257, 24.967], [1.678, 2.759, 23.424], [1.868, 3.463, 16.462], [8.111, 9.853, 19.352], [6.516, 0.726, 19.232], [6.317, 2.746, 21.116], [6.931, 9.755, 23.44], [2.754, 6.141, 17.474], [9.509, 8.275, 18.633], [5.557, 2.753, 24.917], [5.512, 4.503, 22.959], [1.677, 6.26, 23.426], [2.794, 8.01, 23.143], [6.61, 3.632, 15.076], [8.042, 8.005, 23.153], [9.518, 8.006, 24.537], [5.323, 4.688, 20.792], [4.28, 6.561, 20.444], [5.513, 7.999, 22.958], [8.372, 2.753, 24.97], [9.52, 1.006, 24.536], [5.558, 6.252, 24.918], [5.564, 8.055, 20.854], [0.262, 4.508, 22.945], [5.357, 0.826, 20.871], [4.189, 9.568, 20.91], [0.84, 5.896, 14.165], [0.315, 2.759, 24.902], [2.655, 9.88, 19.552], [9.5, 6.409, 20.77], [4.261, 4.507, 24.539], [5.557, 9.756, 24.908], [2.516, 5.976, 19.557], [1.468, 6.2, 21.312], [2.796, 1.007, 23.141], [9.047, 4.368, 19.194], [4.261, 8.006, 24.539], [3.887, 1.178, 19.538], [1.479, 9.788, 21.31], [7.871, 2.781, 19.478], [2.792, 4.512, 23.143], [0.314, 6.257, 24.903], [2.152, 5.165, 15.497], [0.267, 1.013, 22.945], [4.262, 1.006, 24.537], [1.287, 0.856, 19.257], [1.165, 4.546, 19.21], [8.044, 1.006, 23.15], [4.082, 7.458, 16.837], [3.115, 2.758, 24.954], [3.115, 6.26, 24.958], [4.067, 9.057, 18.135], [5.88, 4.241, 17.015], [8.37, 9.994, 17.197], [7.912, 4.348, 13.651], [9.458, 9.664, 20.874], [9.136, 2.589, 14.334], [4.304, 2.807, 17.208], [3.341, 7.899, 13.417], [1.649, 0.658, 14.696], [7.361, 2.598, 17.502], [2.778, 0.622, 16.952], [2.408, 2.735, 18.539], [3.686, 4.206, 19.799], [10.454, 1.221, 13.341], [1.364, 2.614, 11.844], [2.845, 3.984, 14.065], [5.0, 0.641, 17.548], [7.601, 1.581, 15.613], [9.948, 7.922, 13.892], [4.782, 5.784, 10.444], [3.393, 2.166, 15.205], [9.43, 3.871, 9.42], [6.263, 5.439, 12.195], [1.47, 0.068, 11.292], [9.442, 9.978, 13.75], [1.603, 4.891, 12.298], [7.999, 6.319, 19.234], [3.31, 6.157, 11.876], [6.688, 6.264, 21.287], [6.826, 8.208, 19.323]]}, "structure_after_r2SCAN": {"cell_angstrom": [10.5, 10.5, 30.0], "elements": "O Si Si O O Si Si O O Si O O O O O O Si Si O O O O O Si O O O O O Si O O Si Si Si O O O O O Si O Si O O Si O Si O O O O O O Si Si Si O Si O Si O O O O O Si Si Si O O O O O O O Hf O O Hf Hf O Hf O Hf O O Hf O O O Hf O O Hf O Hf O O Hf O O O O Hf O O O Hf Hf O O O Hf O Hf O Hf O O O Hf O Hf O Hf O O O Hf O O Hf O O Hf O Hf O O O Hf O O O Gd O Gd O O O Gd O O O Gd O Gd O O Gd Gd Gd Gd Gd O O O O Gd Gd O O O", "tags": "011101101001001000001100111100000101100011010011010001100011010011011000122121121211212112122221111211222212211222212111211221121211122122112122111111111111111111111111111111", "positions_angstrom": [[3.617, 1.126, 7.163], [2.319, 1.5, 11.168], [1.693, 10.225, 15.692], [7.607, 9.816, 10.211], [2.63, 7.328, 5.337], [9.308, 9.096, 16.81], [4.929, 0.312, 11.976], [6.095, 4.151, 5.574], [6.151, 1.409, 11.954], [1.507, 3.139, 5.959], [9.418, 0.23, 5.79], [5.023, 10.097, 10.468], [2.141, 4.634, 5.72], [0.182, 6.115, 5.782], [7.324, 2.154, 9.571], [10.441, 2.784, 5.627], [6.279, 2.517, 5.764], [1.749, 6.162, 6.113], [7.219, 9.412, 6.642], [8.988, 1.961, 7.713], [6.219, 4.734, 18.868], [9.037, 7.822, 15.869], [2.459, 2.173, 5.063], [8.832, 9.543, 6.743], [7.94, 3.288, 11.812], [4.819, 9.614, 13.0], [7.987, 6.071, 10.324], [1.32, 8.319, 12.422], [9.32, 8.074, 6.347], [2.61, 7.685, 8.432], [4.846, 8.746, 6.104], [6.202, 2.205, 7.363], [6.778, 5.261, 6.564], [7.289, 6.645, 11.676], [9.443, 6.507, 6.718], [9.567, 1.179, 10.17], [0.267, 9.716, 16.315], [1.699, 2.822, 7.554], [9.465, 6.393, 8.35], [7.808, 2.2, 5.312], [1.134, 9.014, 10.985], [6.208, 7.78, 11.102], [3.26, 8.761, 5.88], [1.944, 8.338, 9.774], [5.09, 1.649, 5.047], [9.194, 1.832, 6.089], [2.826, 1.704, 9.654], [9.131, 10.11, 9.814], [9.324, 9.931, 8.242], [0.093, 5.745, 10.768], [3.969, 6.852, 8.746], [2.619, 8.9, 7.358], [6.53, 4.688, 8.064], [10.042, 9.082, 10.646], [6.734, 2.621, 11.05], [3.077, 2.262, 8.19], [6.088, 8.315, 7.01], [6.265, 6.781, 6.519], [9.415, 5.527, 9.736], [5.575, 3.498, 10.193], [3.602, 1.123, 5.532], [3.63, 1.316, 12.116], [8.343, 5.433, 6.22], [1.749, 6.509, 7.72], [2.612, 8.911, 15.308], [8.355, 6.943, 12.825], [5.746, 3.326, 8.441], [8.907, 2.392, 9.238], [6.196, 9.058, 10.066], [5.972, 8.356, 8.642], [3.092, 10.142, 5.03], [4.138, 3.494, 8.29], [5.28, 1.192, 15.17], [-0.014, 8.278, 22.592], [0.035, 10.029, 24.546], [6.485, 10.075, 21.014], [1.401, 10.028, 23.072], [1.499, 8.227, 19.086], [1.033, 3.01, 20.899], [6.65, 3.021, 23.09], [-0.074, 8.289, 20.431], [5.238, 1.276, 22.602], [-0.22, 1.361, 20.495], [5.651, 6.704, 16.998], [9.241, 4.772, 24.182], [3.704, 6.574, 14.918], [8.093, 10.025, 24.612], [10.125, 4.706, 20.443], [8.964, 3.046, 20.816], [7.761, 4.771, 22.803], [8.841, 1.399, 19.001], [6.649, 6.522, 23.09], [2.836, 10.026, 24.606], [8.095, 6.525, 24.612], [1.4, 3.027, 23.069], [1.579, 3.598, 16.207], [7.862, 10.125, 19.128], [6.279, 0.99, 18.98], [6.066, 3.0, 20.816], [6.653, 10.023, 23.085], [2.646, 6.299, 17.256], [9.293, 8.604, 18.407], [5.279, 3.021, 24.562], [5.234, 4.77, 22.604], [1.399, 6.528, 23.071], [2.516, 8.278, 22.788], [6.637, 3.833, 14.816], [7.764, 8.273, 22.798], [9.24, 8.274, 24.182], [5.083, 4.944, 20.465], [4.06, 6.819, 20.054], [5.235, 8.266, 22.603], [8.094, 3.021, 24.615], [9.242, 1.274, 24.18], [5.28, 6.519, 24.562], [5.312, 8.313, 20.508], [-0.016, 4.776, 22.59], [5.082, 1.078, 20.562], [3.944, 9.818, 20.596], [0.671, 5.944, 14.099], [0.037, 3.027, 24.547], [2.414, 10.097, 19.24], [9.237, 6.663, 20.361], [3.983, 4.775, 24.184], [5.279, 10.023, 24.553], [2.263, 6.213, 19.298], [1.183, 6.482, 20.989], [2.518, 1.275, 22.786], [8.777, 4.583, 18.826], [3.983, 8.274, 24.184], [3.627, 1.404, 19.226], [1.229, 10.035, 20.968], [7.601, 3.019, 19.181], [2.514, 4.78, 22.788], [0.036, 6.525, 24.548], [2.034, 5.287, 15.395], [-0.011, 1.281, 22.59], [3.984, 1.274, 24.182], [1.018, 1.043, 18.929], [0.89, 4.835, 18.889], [7.766, 1.273, 22.795], [3.982, 7.629, 16.66], [2.837, 3.026, 24.598], [2.837, 6.528, 24.603], [3.903, 9.241, 17.9], [5.64, 4.425, 16.65], [8.125, 10.244, 16.898], [8.121, 4.55, 13.591], [9.205, 9.934, 20.615], [9.152, 2.703, 14.236], [4.027, 3.0, 16.87], [3.4, 7.962, 13.276], [1.458, 0.676, 14.368], [7.033, 2.721, 17.227], [2.533, 0.71, 16.683], [2.124, 2.956, 18.309], [3.408, 4.45, 19.575], [10.228, 1.328, 13.034], [1.396, 2.668, 11.761], [2.81, 4.185, 13.944], [4.824, 0.872, 17.256], [7.467, 1.674, 15.348], [9.87, 8.133, 13.854], [4.805, 5.76, 10.414], [3.174, 2.236, 14.873], [9.366, 3.908, 9.398], [6.276, 5.523, 12.198], [1.508, 0.094, 11.207], [9.154, 10.14, 13.608], [1.542, 4.983, 12.222], [7.682, 6.563, 18.765], [3.267, 6.218, 11.756], [6.421, 6.528, 20.93], [6.594, 8.509, 19.007]]}, "run_times": ["melt and quench of 2 cells with the learned potential PET-MAD, 64 runs (174 atoms): 2,160 to 6,438 s each on 4 vCPUs (AMD EPYC, Intel Xeon).", "r²SCAN relaxation in VASP, 128 runs (174 atoms): 1,332 to 7,507 s each on 16 vCPUs (AMD EPYC, Intel Xeon).", "HSE06 single point in VASP, 4 runs (174 atoms): 1,498 to 1,744 s each on 16 vCPUs (AMD EPYC)."]}